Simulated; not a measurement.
{"material": "amorphous Ge₃₃Se₆₇", "nominal_atomic_percent": {"Ge": 33.0, "Se": 67.0}, "how_its_cells_were_made": "A learned potential (a NEP) cooled 6 melts of about 100 atoms (starting temperature 1200 K) at 0.7 K/ps, under 0.3 GPa, and another, PET-MAD, annealed them. VASP, in r²SCAN+rVV10 without spin, then relaxed each glass's atoms and volume at 0 K. The melts were cooled under a load, which was chosen to bring six trial glasses near their measured densities. So fast a quench leaves more disorder than a real glass has, and the composition may really crystallise or unmix.", "cells": 6, "density": {"method": "The volume that VASP's r²SCAN+rVV10 gave after the learned potential's quench.", "known_error": "It was about 4% under the measured density in 32 chalcogenide glasses and films.", "g_per_cm3": 4.08}, "thermal_conductivity": {"method": "Calculated by the harmonic theory of Allen and Feldman, in r²SCAN+rVV10 without spin, by our plane-wave PAW DFT code. That relaxed each cell's atoms again at its volume, to 0.003 eV/Å, and found its force constants by perturbation theory, at 300 eV and Γ. They were interpolated to 4×4×4 wavevectors, with the long-ranged forces of the Born charges. A mode's diffusivity sums its couplings to the others by the heat flux, and we gave that sum's delta function a Gaussian's standard deviation of 0.4 to 0.42 meV, which is four spacings of the lower half of the modes. The modes have Bose–Einstein statistics, and the structure is frozen at every temperature. Anharmonicity, the long free paths of sound waves, any electrons' heat and a film's interfaces are left out.", "known_error": "It usually reads low, and it failed its check on changes. For about 35 chalcogenide glasses and films at room temperature, it gave a median of about 0.75 of the measured value, and 0.6 to 1.15 for eight in ten. Most bulk selenides read about 0.7, as did Ge₂Sb₂Te₅, the best-measured film, while one laboratory's films and two Te-rich glasses mostly read high. It followed the changes among bulk Ge–Ga–Se glasses, but among like tellurides it did worse than assuming none. Other temperatures are unchecked, and many such glasses soften or crystallise below 600 K.", "numerical_tests": "In tests on about ten chalcogenide cells, another k-point moved the value at 300 K by up to 4%, and the recommended 500 eV by about 1% at most. Leaving out the Born charges' forces lowered it by 2 to 6%. VASP's force constants, with our own sum, gave 7% more in one cell. Twice the atoms moved GeSe₂'s by −1 ± 3%.", "at_300_k_w_per_m_k": 0.155, "its_standard_error_over_the_cells": 0.003, "by_cell_at_300_k_w_per_m_k": {"1": 0.165, "2": 0.161, "3": 0.155, "4": 0.143, "5": 0.148, "6": 0.16}, "thermal_diffusivity_at_300_k_mm2_per_s": 0.124, "by_temperature_w_per_m_k": {"100 K": 0.135, "150 K": 0.146, "200 K": 0.151, "250 K": 0.154, "300 K": 0.155, "400 K": 0.157, "500 K": 0.158, "600 K": 0.158}}, "minimum_thermal_conductivity": {"method": "Cahill and Pohl's formula, for comparison, with the speeds of sound from Voigt's averages of VASP's r²SCAN+rVV10 elastic constants. For those a learned potential proposed how the ions follow a strain.", "known_error": "It reads high. For about 35 chalcogenides, the value at 300 K was a median 1.3 times the measured one, and 1.1 to 2.1 for eight in ten. Such cells' Young's moduli average about 14% under the measured ones, so the speeds are probably a little low.", "longitudinal_and_transverse_speeds_km_per_s": [2.23, 1.2], "at_300_k_w_per_m_k": 0.26, "at_high_temperature_w_per_m_k": 0.26}, "thermodynamics": {"method": "Our harmonic sums over the same r²SCAN+rVV10 modes of our DFT code, at constant volume.", "known_error": "They weren't checked against measurements. They leave out anharmonicity, expansion, the glass transition and the configurational entropy.", "heat_capacity_j_per_g_k": {"100 K": 0.216, "150 K": 0.262, "200 K": 0.285, "250 K": 0.298, "300 K": 0.305, "400 K": 0.313, "500 K": 0.317, "600 K": 0.319}, "vibrational_entropy_at_300_k_j_per_k_and_mole_of_atoms": 39.7, "zero_point_energy_mev_per_atom": 28.7}, "vibrations": {"method": "Our sums over the same harmonic r²SCAN+rVV10 modes and Allen–Feldman diffusivities of our DFT code, with the cells pooled. A participation ratio is 1 where all atoms share a mode's energy equally.", "known_error": "They weren't checked against measurements. In four cells of various glasses, VASP's wavenumbers agreed within about 5 cm⁻¹ (root mean square). So small a cell describes the lowest band poorly, and overstates a localised mode's participation ratio.", "columns": ["per cent of the modes", "their mean diffusivity in mm²/s", "per cent of the conductivity at 300 K", "their mean participation ratio at Γ", "per cent of the infrared intensity at Γ, by the Born charges of every cell"], "by_wavenumber_per_cm": {"0 to 20": [2.6, 0.481, 10.7, 0.44, 0.1], "20 to 40": [7.6, 0.313, 20.2, 0.46, 0.3], "40 to 60": [9.3, 0.223, 17.7, 0.46, 0.7], "60 to 80": [11.0, 0.171, 15.8, 0.46, 1.6], "80 to 100": [10.4, 0.139, 12.2, 0.44, 2.4], "100 to 120": [7.8, 0.106, 6.9, 0.41, 2.5], "120 to 140": [4.8, 0.067, 2.6, 0.31, 1.4], "140 to 160": [2.7, 0.042, 0.9, 0.25, 1.5], "160 to 180": [1.6, 0.011, 0.1, 0.1, 2.0], "180 to 200": [5.7, 0.024, 1.1, 0.15, 5.4], "200 to 220": [5.4, 0.018, 0.8, 0.14, 5.2], "220 to 240": [3.8, 0.013, 0.4, 0.08, 9.9], "240 to 260": [5.9, 0.054, 2.4, 0.19, 32.3], "260 to 280": [6.3, 0.073, 3.4, 0.23, 16.1], "280 to 300": [7.1, 0.048, 2.5, 0.2, 8.8], "300 to 320": [6.5, 0.044, 2.0, 0.2, 7.9], "320 to 340": [1.5, 0.018, 0.2, 0.1, 2.0]}}, "dielectric_response": {"method": "Perturbation theory in r²SCAN+rVV10 by our DFT code, on one shifted k-point, with the ions' part from the harmonic modes at Γ. One soft mode can dominate that part in a cell, so these are medians over every cell.", "known_error": "These weren't checked against measurements, and defect levels in a quenched cell's gap can inflate them. In 99 chalcogenide cells the electronic constant was a median 6% above that of a method in VASP, and the static one 9%.", "electronic_dielectric_constant": 6.32, "static_dielectric_constant": 8.75, "mean_born_charges_e": {"Ge": 2.33, "Se": -1.15}}, "run_times": ["r²SCAN+rVV10 relaxation, perturbation theory with a field and Allen–Feldman sums in our DFT code, 6 runs (100 atoms): 985 to 1,532 s each on 16 vCPUs (AMD EPYC)."]}